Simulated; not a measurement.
{"material": "amorphous SiO₂/largely crystalline HfO₂ with an oxide layer of 75% Ge and 25% Zr", "family": "dipole layers between amorphous silica and largely crystalline hafnia", "design": {"dopant": "Zr", "codopant": "Ge", "share": 75}, "added_cations_1e14_per_cm2": {"Ge": 5.44, "Zr": 1.81}, "method": "Learned potentials made this structure. NEP89 quenched the two films, and PET-MAD relaxed them, and then, with every mass set to 25 u, melted the middle of the stack at 5000 K, held it at 3200 K for 4.5 ps, cooled it to 1400 K in 9 ps and then to 100 K, and relaxed it. r²SCAN at 500 eV (PAW, Γ point, dipole correction) then relaxed it for up to 12 steps, towards 0.12 eV/Å. Atoms tagged 0 stayed where the potentials put them, and those tagged 2 moved as one body. The undoped stacks' and crystalline oxides' values were calculated beforehand in the DFT code, with the same PAW files. A threshold shift is the vacuum step of a blank, which is the same stack with a layer of HfO₂, less this stack's.", "check_against_measurements": "This method missed its check: for six elements, differences between mean shifts were 0.32 V off, where 0.25 was allowed and predicting no change gives 0.44. That supports a large change's direction, and not its size. The other quantities are unchecked. No measured shift was compared for Ge. No measured shift was compared for Zr.", "limits": "There is no silicon channel, gate metal or fixed charge, and the layer was put at the interface by hand. The potentials have no explicit long-range electrostatics. PET-MAD's energies favour large dipoles more than r²SCAN's do, so it probably exaggerates differences between layers. The slab's free faces can set its gap. The melt's height is fixed by an assumed volume for each oxide, which the added thickness mostly repeats.", "note": "This is one small glass. Its step scatters from glass to glass by 0.6 to 1.2 V, depending on the layer, so only the mean of many is a prediction. A state's shares are as the DFT code divides it among the atoms, and another division would give other shares.", "zero_of_the_shifts": "The blank only adds HfO₂ to HfO₂, which should shift nothing, yet its vacuum step lies 0.26 ± 0.05 V from that of the stack with no layer, for an unknown cause. So the zero of these shifts is unsure by about that much, and those from the blank were mostly more negative than the measured ones. This layer's mean shift is negative from the blank and positive from the stack with no layer, so the calculation doesn't show which way it moves a threshold.", "threshold_shift_of_all_cells_V": {"mean": -0.076, "standard_error": 0.07, "cells": 124, "mean_from_the_stack_with_no_layer": 0.179}, "r2SCAN": {"vacuum_step_hafnia_less_silica_eV": -1.488, "slab_gap_eV": 3.868, "highest_filled_state_shares": {"O": 0.94, "Si": 0.0, "Hf": 0.05, "Ge": 0.01, "Zr": 0.0}, "lowest_empty_state_shares": {"O": 0.39, "Si": 0.0, "Hf": 0.6, "Ge": 0.0, "Zr": 0.0}, "threshold_shift_V": 0.714, "largest_force_left_eV_per_angstrom": 0.094, "dopants": {"Ge": {"effective_coordination_number": 4.09, "oxygen_bond_angstrom": 1.77, "share_of_its_oxygens_on_Si": 0.1, "share_of_its_oxygens_on_Hf": 0.67}, "Zr": {"effective_coordination_number": 5.26, "oxygen_bond_angstrom": 2.071, "share_of_its_oxygens_on_Si": 0.0, "share_of_its_oxygens_on_Hf": 0.83}}, "Si_O_Si_bridges": 47, "oxygens_on_one_Si": 2, "O_O_bonds": 0}, "structure_from_the_learned_potentials": {"cell_angstrom": [10.5, 10.5, 29.0], "elements": "O O O O O O Si O O O O Si O Si O O O O O O Si Si O O O Si O O Si Si O O Si O O O Si Si O O O Si O Si O Si O O O O O Si Si Si O O Si Si O Si O Si O Si O O O Si O O O Si O O O Hf O O O Hf Hf Hf O O O Hf Hf O O O O O O O O O O O Hf O O Hf O Hf O Hf O O Hf Hf O O Hf O O Hf Hf Hf O O O O O Hf Hf Hf O O O O O O Hf O O O Hf Hf O O Hf Hf O O O O Ge Ge Ge O Ge O O O O O O Ge Zr Ge O O Zr O O O O O", "tags": "100011010110110101000100011010111101001101001011100110001101101100100010121122221211212212122221111112212112212121122112222121111212211211122212111111111111111111111111", "positions_angstrom": [[10.371, 5.319, 12.16], [0.661, 9.747, 8.057], [6.392, 0.08, 5.792], [7.056, 6.276, 7.682], [8.704, 0.967, 11.651], [6.64, 4.418, 9.667], [3.548, 4.322, 8.303], [0.141, 7.357, 15.566], [1.014, 5.761, 5.434], [2.08, 8.997, 10.383], [6.427, 8.276, 12.625], [2.032, 4.522, 5.733], [2.623, 8.337, 14.741], [6.075, 8.796, 9.579], [0.21, 8.219, 5.939], [8.877, 2.078, 9.359], [8.786, 9.761, 6.781], [3.581, 5.397, 9.474], [6.623, 9.384, 8.206], [3.448, 2.837, 8.951], [7.683, 5.137, 8.612], [5.774, 9.7, 12.142], [4.848, 4.446, 7.334], [6.923, 8.059, 5.856], [3.56, 4.6, 5.081], [10.335, 5.988, 9.334], [4.809, 4.564, 11.661], [0.083, 6.417, 7.845], [1.566, 10.143, 9.361], [8.781, 2.547, 7.806], [4.517, 8.336, 9.615], [2.284, 4.368, 11.595], [3.499, 8.411, 10.902], [4.165, 9.402, 12.038], [0.452, 0.403, 5.678], [0.039, 2.785, 11.45], [10.4, 6.648, 6.235], [6.131, 1.59, 6.359], [0.584, 4.603, 9.689], [8.836, 7.537, 12.108], [1.228, 3.154, 5.284], [0.704, 4.232, 11.277], [7.602, 1.926, 6.918], [0.953, 1.858, 6.245], [0.283, 7.141, 10.361], [5.069, 4.354, 5.727], [8.767, 5.783, 9.612], [6.255, 10.019, 10.618], [6.339, 0.499, 12.922], [2.431, 1.623, 6.854], [10.278, 2.245, 7.299], [9.803, 1.587, 10.623], [7.514, 1.6, 12.59], [3.51, 1.493, 8.046], [5.62, 2.829, 5.407], [5.017, 1.381, 7.512], [7.31, 7.233, 11.737], [6.396, 4.368, 11.3], [8.871, 6.285, 5.749], [3.491, 5.328, 11.091], [0.542, 0.629, 10.168], [7.275, 6.494, 6.09], [7.067, 5.658, 12.022], [10.306, 6.939, 11.905], [2.263, 4.556, 7.345], [8.531, 4.134, 7.674], [6.934, 7.551, 10.178], [10.399, 9.663, 6.611], [6.222, 5.468, 5.335], [3.064, 0.186, 8.856], [0.788, 7.722, 12.879], [7.186, 9.444, 6.671], [8.081, 6.747, 16.075], [4.048, 10.283, 23.907], [5.776, 6.774, 18.053], [6.014, 7.912, 19.775], [9.285, 2.636, 21.905], [7.544, 7.843, 23.861], [7.55, 10.286, 23.91], [5.796, 3.884, 23.489], [6.317, 3.094, 16.426], [7.547, 1.226, 22.384], [0.605, 6.668, 20.141], [0.475, 4.069, 20.478], [4.046, 2.59, 23.857], [9.203, 7.859, 19.553], [4.051, 6.47, 22.384], [9.298, 0.106, 22.096], [2.763, 7.482, 18.082], [4.045, 5.033, 23.915], [2.377, 5.649, 14.066], [2.291, 2.63, 21.904], [0.551, 5.03, 23.919], [9.292, 7.884, 21.904], [5.8, 0.107, 22.092], [7.692, 9.181, 19.841], [5.244, 4.069, 17.904], [3.701, 5.963, 16.429], [4.058, 0.553, 18.327], [7.411, 1.382, 20.2], [0.664, 1.522, 20.305], [5.8, 9.135, 23.482], [5.793, 2.634, 21.901], [7.425, 0.225, 18.497], [7.546, 5.035, 23.919], [0.739, 0.272, 18.615], [3.765, 10.264, 16.61], [0.541, 2.588, 23.86], [9.294, 3.885, 23.494], [3.956, 5.626, 18.41], [5.799, 5.354, 22.1], [4.012, 1.661, 20.187], [7.547, 6.473, 22.389], [4.092, 6.988, 20.177], [0.315, 9.125, 19.753], [2.301, 9.132, 23.482], [0.551, 6.467, 22.387], [2.289, 3.011, 19.893], [2.626, 3.361, 15.769], [2.307, 7.879, 21.897], [7.54, 2.592, 23.862], [4.054, 7.841, 23.855], [9.299, 5.358, 22.107], [2.17, 8.141, 19.825], [4.047, 1.221, 22.382], [0.908, 3.177, 16.569], [10.348, 1.74, 15.818], [3.996, 4.221, 20.038], [2.128, 1.848, 18.142], [0.556, 7.838, 23.854], [9.667, 6.153, 18.187], [2.299, 5.352, 22.097], [9.298, 9.137, 23.487], [7.572, 3.866, 19.722], [0.032, 4.794, 15.82], [0.549, 10.279, 23.913], [5.751, 3.075, 19.761], [3.866, 4.6, 14.976], [8.883, 8.822, 17.686], [2.296, 0.104, 22.093], [0.546, 1.22, 22.387], [2.297, 3.884, 23.49], [5.911, 5.14, 15.48], [5.8, 7.883, 21.897], [3.361, 6.895, 11.51], [9.329, 1.011, 18.54], [9.093, 5.391, 16.567], [8.835, 1.028, 15.347], [9.981, 8.848, 16.239], [10.211, 3.61, 18.228], [1.474, 7.102, 14.354], [7.517, 1.15, 16.519], [5.822, 1.691, 18.16], [8.182, 1.975, 14.024], [9.148, 9.825, 15.031], [5.09, 2.925, 14.972], [0.837, 9.702, 16.94], [6.332, 6.634, 16.261], [3.668, 8.316, 16.332], [0.389, 5.149, 19.079], [5.551, 8.056, 15.695], [2.649, 9.972, 19.3], [9.19, 2.715, 19.811], [2.013, 4.704, 18.433], [8.032, 4.033, 16.693], [7.594, 6.718, 20.244], [5.489, 9.637, 18.768], [6.926, 2.958, 11.897]]}, "structure_after_r2SCAN": {"cell_angstrom": [10.5, 10.5, 29.0], "elements": "O O O O O O Si O O O O Si O Si O O O O O O Si Si O O O Si O O Si Si O O Si O O O Si Si O O O Si O Si O Si O O O O O Si Si Si O O Si Si O Si O Si O Si O O O Si O O O Si O O O Hf O O O Hf Hf Hf O O O Hf Hf O O O O O O O O O O O Hf O O Hf O Hf O Hf O O Hf Hf O O Hf O O Hf Hf Hf O O O O O Hf Hf Hf O O O O O O Hf O O O Hf Hf O O Hf Hf O O O O Ge Ge Ge O Ge O O O O O O Ge Zr Ge O O Zr O O O O O", "tags": "100011010110110101000100011010111101001101001011100110001101101100100010121122221211212212122221111112212112212121122112222121111212211211122212111111111111111111111111", "positions_angstrom": [[10.437, 5.382, 12.224], [0.661, 9.747, 8.057], [6.392, 0.08, 5.792], [7.056, 6.276, 7.682], [8.746, 1.053, 11.688], [6.635, 4.468, 9.682], [3.548, 4.322, 8.303], [0.416, 7.805, 15.737], [1.014, 5.761, 5.434], [2.118, 9.014, 10.386], [6.483, 8.401, 12.647], [2.032, 4.522, 5.733], [2.805, 8.71, 14.807], [6.144, 8.866, 9.621], [0.21, 8.219, 5.939], [8.892, 2.098, 9.366], [8.786, 9.761, 6.781], [3.587, 5.395, 9.485], [6.623, 9.384, 8.206], [3.448, 2.837, 8.951], [7.683, 5.137, 8.612], [5.819, 9.821, 12.157], [4.848, 4.446, 7.334], [6.923, 8.059, 5.856], [3.56, 4.6, 5.081], [10.334, 6.062, 9.363], [4.846, 4.638, 11.679], [0.083, 6.417, 7.845], [1.569, 10.15, 9.362], [8.781, 2.547, 7.806], [4.603, 8.362, 9.665], [2.325, 4.447, 11.669], [3.553, 8.471, 10.916], [4.211, 9.488, 12.038], [0.452, 0.403, 5.678], [0.093, 2.847, 11.422], [10.4, 6.648, 6.235], [6.131, 1.59, 6.359], [0.646, 4.719, 9.74], [8.899, 7.583, 12.255], [1.228, 3.154, 5.284], [0.753, 4.304, 11.312], [7.602, 1.926, 6.918], [0.953, 1.858, 6.245], [0.237, 7.22, 10.417], [5.069, 4.354, 5.727], [8.774, 5.784, 9.61], [6.284, 10.125, 10.626], [6.391, 0.62, 12.945], [2.431, 1.623, 6.854], [10.278, 2.245, 7.299], [9.836, 1.637, 10.628], [7.574, 1.719, 12.624], [3.51, 1.493, 8.046], [5.62, 2.829, 5.407], [5.017, 1.381, 7.512], [7.385, 7.342, 11.791], [6.426, 4.461, 11.316], [8.871, 6.285, 5.749], [3.525, 5.384, 11.106], [0.549, 0.642, 10.175], [7.275, 6.494, 6.09], [7.078, 5.769, 12.022], [10.373, 7.006, 11.996], [2.263, 4.556, 7.345], [8.531, 4.134, 7.674], [7.091, 7.697, 10.226], [10.399, 9.663, 6.611], [6.222, 5.468, 5.335], [3.064, 0.186, 8.856], [0.872, 7.806, 12.956], [7.186, 9.444, 6.671], [8.365, 7.244, 16.246], [4.387, 10.812, 24.062], [6.105, 7.299, 18.201], [6.35, 8.438, 19.926], [9.624, 3.166, 22.06], [7.883, 8.372, 24.016], [7.889, 10.815, 24.065], [6.134, 4.413, 23.644], [6.642, 3.592, 16.585], [7.886, 1.755, 22.54], [0.945, 7.164, 20.29], [0.783, 4.564, 20.624], [4.385, 3.119, 24.012], [9.54, 8.351, 19.698], [4.39, 7.0, 22.539], [9.636, 0.636, 22.251], [3.098, 7.987, 18.226], [4.384, 5.563, 24.07], [2.642, 6.02, 14.208], [2.63, 3.159, 22.059], [0.89, 5.559, 24.074], [9.631, 8.413, 22.059], [6.138, 0.636, 22.247], [8.038, 9.692, 19.973], [5.605, 4.582, 18.077], [4.009, 6.427, 16.593], [4.381, 1.035, 18.454], [7.744, 1.9, 20.349], [1.005, 2.023, 20.462], [6.139, 9.664, 23.637], [6.132, 3.163, 22.056], [7.758, 0.744, 18.648], [7.884, 5.564, 24.074], [1.07, 0.752, 18.793], [4.055, 10.68, 16.776], [0.88, 3.117, 24.015], [9.633, 4.414, 23.649], [4.302, 6.126, 18.579], [6.138, 5.884, 22.255], [4.347, 2.161, 20.328], [7.886, 7.003, 22.544], [4.426, 7.501, 20.334], [0.657, 9.609, 19.909], [2.64, 9.661, 23.637], [0.89, 6.997, 22.542], [2.631, 3.509, 20.037], [2.902, 3.839, 15.974], [2.646, 8.408, 22.052], [7.879, 3.121, 24.017], [4.393, 8.37, 24.01], [9.638, 5.887, 22.262], [2.514, 8.633, 19.975], [4.386, 1.75, 22.537], [1.136, 3.598, 16.638], [10.565, 2.237, 15.758], [4.346, 4.717, 20.205], [2.439, 2.325, 18.286], [0.895, 8.368, 24.009], [10.004, 6.63, 18.332], [2.638, 5.881, 22.252], [9.637, 9.666, 23.642], [7.925, 4.373, 19.873], [0.332, 5.274, 15.935], [0.888, 10.808, 24.068], [6.101, 3.57, 19.912], [4.148, 5.044, 15.151], [9.23, 9.296, 17.842], [2.634, 0.633, 22.248], [0.885, 1.749, 22.542], [2.636, 4.413, 23.645], [6.216, 5.619, 15.626], [6.139, 8.412, 22.052], [3.404, 6.954, 11.516], [9.672, 1.524, 18.692], [9.407, 5.903, 16.707], [9.068, 1.432, 15.392], [10.308, 9.326, 16.393], [10.59, 4.09, 18.353], [1.671, 7.438, 14.457], [7.845, 1.628, 16.653], [6.146, 2.194, 18.296], [8.275, 2.164, 14.023], [9.432, 10.232, 15.168], [5.383, 3.38, 15.167], [1.149, 10.22, 17.077], [6.614, 7.123, 16.41], [3.885, 8.753, 16.404], [0.739, 5.644, 19.22], [5.783, 8.507, 15.804], [2.983, 10.469, 19.47], [9.544, 3.231, 19.956], [2.378, 5.234, 18.645], [8.377, 4.518, 16.841], [7.923, 7.243, 20.399], [5.83, 10.167, 18.946], [6.982, 3.071, 11.927]]}, "run_times": ["melt and quench of 2 cells with the learned potential PET-MAD, 64 runs (168 atoms): 2,061 to 5,232 s each on 4 vCPUs (AMD EPYC, Intel Xeon).", "r²SCAN relaxation, 128 runs (168 atoms): 105 to 713 s each on 16 vCPUs (AMD EPYC, Intel Xeon).", "HSE06 single point, 3 runs (168 atoms): 410 to 518 s each on 16 vCPUs (AMD EPYC)."]}